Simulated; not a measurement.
{"formula": "W5B21", "space_group": "P6_3/m", "property": "a first look at the mean thermal expansion and, from orthorhombic up, each axis's", "method": {"name": "quasi-harmonic phonons in a learned potential, starting from the crystal as relaxed in r²SCAN", "program": "the learned potential PET-OMAD", "settings": {"potential": "PET-OMAD"}, "run_in": "PET-OMAD", "by_quantity": ["bulk modulus: PET-OMAD, Reuss's bound at 300 K, on a structure that the potential relaxed and DFT didn't", "Grüneisen parameter: PET-OMAD, quasi-harmonic to first order, on a structure that the potential relaxed and DFT didn't, at 300 K", "heat capacity: PET-OMAD, quasi-harmonic to first order, at constant pressure, on a structure that the potential relaxed and DFT didn't, at 300 K", "linear thermal expansion: PET-OMAD, quasi-harmonic to first order, on a structure that the potential relaxed and DFT didn't, at 300 K; a mean over directions", "mean linear thermal expansion: PET-OMAD, quasi-harmonic to first order, on a structure that the potential relaxed and DFT didn't; a mean over directions"], "in_general": "The potential, not DFT, relaxes the crystal, whose phonons are calculated with it pulled and pushed. Grüneisen's relation gives the expansion, at the volume of 0 K. A potential's phonons can change erratically with strain. Which axis expands most is often wrong. The potential gives the forces and stresses. Our own scripts relax the crystal and take its compliance and force constants by finite differences, phonopy interpolates those, and the scripts sum over the modes.", "caveats": ["In our test PET-OMAD ranked the axes rightly for only 11 of 22 crystals. It leaves out electrons, spins, defects, melting and other changes of phase, and any anharmonicity beyond the modes' shift with strain.", "This first-order formula was chosen here over the full quasi-harmonic one because it matched measured expansions better, and this crystal may have been among those compared.", "The compound usually called WB₄ is really about WB₄.₂, with triangles of B in place of a third of the W on one site, at random. This is an ordered model of it. Stoichiometric WB₄, made under high pressure, is calculated apart."]}, "caution": "Some of these results are doubtful; see the notes after them.", "structure": {"cell": {"a": 8.969, "c": 6.346}, "sites": [["W", "2a", 0, 0, 0.25], ["W", "2c", "1/3", "2/3", 0.25], ["W", "6h", -0.0017, 0.3354, 0.25], ["B", "6h", 0.5478, 0.3364, 0.25], ["B", "12i", 0.1106, 0.2225, 0.0019], ["B", "12i", 0.1109, 0.5539, -0.0051], ["B", "12i", 0.2197, 0.4438, -0.0039]], "relaxed_in": "r²SCAN", "starting_structure": "a guess, made by ordering the partly filled sites of the structure that Lech et al. measured in 2015"}, "values": {"mean_linear_thermal_expansion_at_300_K_by_a_learned_potential_in_10⁻⁶/K": 5.8, "mean_linear_thermal_expansion_from_300_to_1000_K_by_a_learned_potential_in_10⁻⁶/K": 7.9, "mean_Grüneisen_parameter_at_300_K_by_a_learned_potential": 1.57, "thermal_pressure_coefficient_at_300_K_by_a_learned_potential_in_MPa/K": 4.47, "Reuss_bulk_modulus_at_300_K_by_a_learned_potential_in_GPa": "250.7 (and 268.7 at 0 K without vibrations)", "heat_capacity_at_constant_pressure_at_300_K_by_a_learned_potential_in_J/(K·mol_of_atoms)": 14.7, "thermal_expansion_along_a_at_300_K_by_a_learned_potential_in_10⁻⁶/K": 5.5, "thermal_expansion_along_b_at_300_K_by_a_learned_potential_in_10⁻⁶/K": 5.5, "thermal_expansion_along_c_at_300_K_by_a_learned_potential_in_10⁻⁶/K": 6.5}, "notes_on_the_results": {"notes": ["Thermal expansion, quasi-harmonic to first order, in the learned potential PET-OMAD, which learned PBEsol. The potential itself relaxed the crystal, to 8.44 Å³ per atom, and every value here is for that structure, which DFT didn't relax. The phonons are on a dense mesh, with the crystal pulled and pushed a little. The axes are those of its cell in P6_3/m, with a = 8.94 and c = 6.35 Å. The values along them are very unsure: the length of our pulls alone can part two equivalent directions by 10 × 10⁻⁶/K, as it did when hcp Zr was treated as orthorhombic. In our test PET-OMAD ranked the axes rightly for only 11 of 22 crystals. It leaves out electrons, spins, defects, melting and other changes of phase, and any anharmonicity beyond the modes' shift with strain.", "At 300 K the mean linear coefficient is 5.8 × 10⁻⁶/K: 5.5 across c and 6.5 along c. The mean coefficient is 2.5 at 100 K, 4.3 at 200 K, 6.9 at 400 K, 7.5 at 500 K, 8.3 at 700 K, 8.7 at 1000 K and 8.9 at 1300 K, and averages 7.9 from 300 to 1000 K. The modes and the stiffness are kept as at 0 K, so a real crystal's coefficient usually rises further when hot.", "At 300 K the coefficient is the mean Grüneisen parameter, 1.57, times the heat capacity, 2.84 J/(K cm³), over three times the bulk modulus, 254.9 GPa by Reuss's bound, all at the volume that zero-point motion gives at 0 K. The first two multiply to the thermal pressure coefficient, by which the pressure rises at fixed volume: 4.47 MPa/K.", "The lowest third of the modes, at 233 cm⁻¹ on average and with 57% of their kinetic energy on W, have a Grüneisen parameter of 1.92, and add 3.6 × 10⁻⁶/K to the mean coefficient. For the middle third (541 cm⁻¹, 99% on B) those are 1.15 and 1.4, and for the highest (868 cm⁻¹, 100% on B) 1.35 and 0.8.", "If the cell were held, the thermal pressure would grow by 4.40 across c and 4.60 along c, in MPa/K. The compliances that turn that into strain, at the volume of 0 K, are S₁₁ + S₁₂ = 1.83, S₁₃ = −0.55 and S₃₃ = 2.45 per TPa.", "Zero-point motion changes the static crystal's volume by +0.97%, and warming to 300 K by a further +0.29%. That takes the bulk modulus from the static crystal's 268.7 GPa to 250.7. The heat capacity at 300 K is 14.6 J/(K·mol of atoms) at constant volume, and 14.7 at constant pressure."], "on_the_method": {"caveats": ["The phonons are on a dense mesh, with the crystal pulled and pushed a little. The axes are those of its cell in P6_3/m, with a = 8.94 and c = 6.35 Å. The values along them are very unsure: the length of our pulls alone can part two equivalent directions by 10 × 10⁻⁶/K, as it did when hcp Zr was treated as orthorhombic."]}}, "run_times": {"this_calculation": ["The learned potential PET-OMAD, relaxation (52 atoms): 12 s on 4 vCPUs (AMD EPYC).", "The learned potential PET-OMAD, relaxation, and quasi-harmonic phonons in supercells (52-atom unit cell): 9.3 min on 16 vCPUs (AMD EPYC).", "Together these used 2.5 vCPU-hours."]}}